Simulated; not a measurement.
{"guest": "W", "face": "NiSi₂(111)", "about": "W in place of Ni, from the face inwards. That bears on whether it gathers at the face of a growing film of NiSi2, or is buried in it. The face was cut from the crystal with a = 5.44 Å, with Si outermost.", "method": "Plane-wave PAW DFT in VASP 6.6.1, with its usual datasets at 450 eV. rev-vdW-DF2 made the structures, from the proposals of the learned potential PET-MAD. RPBE, BEEF-vdW and r²SCAN+rVV10 are single points on those, with all lengths scaled to each one's own lattice. The face is an ideal one, in a small cell with no other defect, and energies are electronic unless they say otherwise. The slab is Ni16Si32, 10.9 Å thick with its lowest 16 atoms held, in a cell of 0.51 nm² by 24.5 Å. Its k-mesh is 3×3 for structures and 5×5 for energies, which are extrapolated from a Gaussian smearing of 0.2 eV, and have a dipole correction. The slab's runs have no spin, and each state was tested for a magnet from one start in rev-vdW-DF2. Against rev-vdW-DF2's, lengths are +0.8% in RPBE, +0.3% in BEEF-vdW, -1.0% in r²SCAN+rVV10. The guest is counted from solid W, and the atom that it replaces from ferromagnetic solid Ni, which needn't be in equilibrium with this compound.", "search": "One Ni atom was replaced in each of 2 of its planes. At each site, PET-MAD relaxed 32 starts up to 1.5 Å off the site, and DFT the lowest one or two that stayed within 2.4 Å of it and left the other atoms on theirs. Any structure in which whole planes of the film had slid was set aside, even if lower, since these values are for the unfaulted film. The guest may be lower between the atoms, on top of the face, or where a neighbour has filled the site, none of which is sought here, and nor is any barrier.", "known_errors": ["Our check against measurements, mostly quoted ones, had only lone atoms in pure metals, with no halogen and only two on a lattice site. It added the interstitials' zero-point energies. For the deepest H's energy against the enthalpy of solution in the bulk, in 14 cases (H), rev-vdW-DF2 was off by a mean 0.11 eV (24% of their mean size), and by 21% in the changes between them, which met our mark. The first figure is 42% in RPBE, 52% in BEEF-vdW and 23% in r²SCAN+rVV10. For the face's state against the deepest, beside the enthalpy of segregation, in 15 cases (C, S, Si and H), rev-vdW-DF2 was off by a mean 0.29 eV (23% of their mean size), and by 56% in the changes between them, which missed our mark. The first figure is 25% in RPBE, 25% in BEEF-vdW and 30% in r²SCAN+rVV10. Those on a lattice site were off by 0.70 eV (50%) and 0.75 eV (79%), against measurements that we had marked beforehand as weak.", "In random samples, the differences between a case's states and tops moved by a mean 0.01 eV (1% of their mean size) and at most 0.10 eV, in 174 cases, with two more k-points each way in rev-vdW-DF2. Lone atoms' formation energies then moved by a mean 0.01 eV (1% of their mean size) and at most 0.14 eV, in 171 cases. The Bader charges' grid wasn't tested.", "Our DFT code, a second code with its own datasets, differed on the energies between states and tops by a mean 0.02 eV (1% of their mean size) and at most 0.14 eV, in 122 cases, and in r²SCAN+rVV10 by a mean 0.02 eV (1% of their mean size) and at most 0.15 eV, in 122 cases. It didn't repeat the formation energies.", "On lattice sites, a larger slab moved those differences in rev-vdW-DF2 by a mean 0.11 eV (13% of their mean size) and at most 0.53 eV, in 18 cases, and the formation energies by a mean 0.09 eV (5% of their mean size) and at most 0.59 eV, in 20 cases.", "Between the atoms, a larger slab moved those differences in rev-vdW-DF2 by a mean 0.08 eV (4% of their mean size) and at most 0.37 eV, in 9 cases, and the formation energies by a mean 0.05 eV (4% of their mean size) and at most 0.20 eV, in 9 cases.", "With three times the starts, on the same potential, 1 of 119 states and 1 of 15 tops were new or over 0.05 eV lower."], "sites": [{"site_under_the_outermost_atoms_Å": 0.7, "the_guest_lies": "in the site", "formation_energy_eV": {"rev-vdW-DF2": 2.07, "RPBE": 2.0, "BEEF-vdW": 1.99, "r²SCAN+rVV10": 2.24, "range": "0.25 eV, 12% of their mean size", "signs": "agree"}, "energy_over_that_at_3.8_Å_eV": {"rev-vdW-DF2": -0.29, "RPBE": -0.25, "BEEF-vdW": -0.26, "r²SCAN+rVV10": -0.51, "range": "0.26 eV, 79% of their mean size", "signs": "agree"}, "in_rev-vdW-DF2": {"move_off_the_site_Å": 0.25, "height_over_the_clean_face's_outermost_atoms_Å": -0.47, "nearest_neighbours_Å": {"Si": [2.48, 2.48, 2.48, 2.5, 2.52, 2.52, 2.52]}, "bader_charge_e": -0.06, "largest_move_of_a_film_atom_Å": 0.37, "it_and_its_neighbours_Å": "W 0.00 0.00 -0.47; Si -1.92 -1.43 0.20; Si 2.20 -0.95 0.20; Si -0.28 2.38 0.20; Si 0.00 0.00 -2.97; Si -0.21 -2.30 -1.47; Si -1.89 1.33 -1.47; Si 2.10 0.97 -1.47"}}, {"site_under_the_outermost_atoms_Å": 3.8, "the_guest_lies": "in the site", "formation_energy_eV": {"rev-vdW-DF2": 2.36, "RPBE": 2.25, "BEEF-vdW": 2.25, "r²SCAN+rVV10": 2.74, "range": "0.49 eV, 20% of their mean size", "signs": "agree"}, "in_rev-vdW-DF2": {"move_off_the_site_Å": 0.05, "height_over_the_clean_face's_outermost_atoms_Å": -3.76, "nearest_neighbours_Å": {"Si": [2.45, 2.45, 2.45, 2.47, 2.47, 2.47, 2.47, 2.53]}, "bader_charge_e": -0.35, "largest_move_of_a_film_atom_Å": 0.23, "it_and_its_neighbours_Å": "W 0.00 0.00 -3.76; Si 0.00 -2.30 -4.62; Si 1.99 1.15 -4.62; Si -1.99 1.15 -4.62; Si 0.00 0.00 -6.23; Si 1.97 -1.14 -2.82; Si -1.97 -1.14 -2.82; Si 0.00 2.28 -2.82; Si 0.00 0.00 -1.23"}}], "run_times": ["rev-vdW-DF2 single points on a crystal at several volumes in VASP, 3 runs (1 to 3 atoms): 356 to 471 s each on 16 vCPUs (AMD EPYC).", "RPBE single points on a crystal at several volumes in VASP, 3 runs (1 to 3 atoms): 21 to 51 s each on 16 vCPUs (AMD EPYC).", "BEEF-vdW single points on a crystal at several volumes in VASP, 3 runs (1 to 3 atoms): 228 to 430 s each on 16 vCPUs (AMD EPYC, Intel Xeon).", "r²SCAN+rVV10 single points on a crystal at several volumes in VASP, 3 runs (1 to 3 atoms): 94 to 172 s each on 16 vCPUs (AMD EPYC).", "a search with the learned potential PET-MAD, 3 runs (48 atoms): 31 to 73 s each on 16 vCPUs (AMD EPYC).", "rev-vdW-DF2 relaxation of a slab in VASP, with the learned potential PET-MAD choosing the steps, 6 runs (48 atoms): 324 to 1,017 s each on 16 vCPUs (AMD EPYC, Intel Xeon).", "rev-vdW-DF2 single point on a slab in VASP, with Bader's charges by critic2, 3 runs (48 atoms): 297 to 331 s each on 16 vCPUs (AMD EPYC, Intel Xeon).", "RPBE, BEEF-vdW and r²SCAN+rVV10 single points on a slab in VASP, 3 runs (48 atoms): 1,545 to 1,713 s each on 16 vCPUs (AMD EPYC, Intel Xeon).", "rev-vdW-DF2 test for spin in VASP, 3 runs (48 atoms): 600 to 853 s each on 16 vCPUs (AMD EPYC)."]}